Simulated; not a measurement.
{"formula": "CdZrF6", "space_group": "Fm-3m", "property": "Seebeck coefficient against doping and temperature", "of": {"carriers": "holes"}, "method": {"name": "Boltzmann equation at a constant relaxation time, on r²SCAN's bands with spin–orbit coupling", "program": "The DFT code and BoltzTraP2 26.3.1", "known_error": "In our only tests with gaps over 1 eV in r²SCAN, on three oxides and TiCoSb, whose gaps reach 2.2 eV, it fell short of all 14 measured coefficients, typically by a third."}, "notes": ["BoltzTraP2 interpolated the bands from 94 k-points that symmetry leaves distinct, and misses further points near the edges by about 2 meV.", "Each mass is that of one parabolic band with as many holes and the same conductivity or Seebeck coefficient.", "While one sign of carrier conducts, the coefficient depends on how the relaxation time changes with energy, and not on its length. The second set of values has scattering in proportion to the density of states, which in doped crystals missed measurements by more, nearly always falling short, and sometimes had the wrong sign.", "Doping only moves the Fermi level in the static crystal's bands, which is crude at 10²¹ per cm³. Phonon drag and polarons are left out, and whether the crystal can be so doped or so heated isn't calculated.", "The remaining notes are on the crystal's structure and ground state.", "The gap of a halide in r²SCAN is typically 25 to 35% too narrow, by our tests."], "caution": "Some of these results are doubtful; see the notes after them.", "values": {"net_doping_per_cm3": [1e+18, 1e+19, 1e+20, 1e+21], "seebeck_coefficient_microvolt_per_K": {"300 K": [755, 556, 358, 162], "600 K": [808, 610, 411, 212], "900 K": [834, 635, 437, 237]}, "seebeck_coefficient_with_scattering_by_density_of_states_microvolt_per_K": {"300 K": [722, 525, 331, 155], "600 K": [800, 602, 404, 208], "900 K": [828, 629, 431, 231]}, "conductivity_over_relaxation_time_1e18_per_ohm_m_s": {"300 K": [0.022, 0.22, 2.2, 21], "600 K": [0.02, 0.2, 2.0, 20], "900 K": [0.018, 0.18, 1.8, 18]}, "fermi_level_below_the_valence_band_top_eV": {"300 K": [-0.16, -0.1, -0.04, 0.03], "600 K": [-0.37, -0.25, -0.13, 0.0], "900 K": [-0.6, -0.42, -0.24, -0.05]}, "conductivity_mass_in_electron_masses": {"300 K": [1.3, 1.3, 1.3, 1.3], "600 K": [1.4, 1.4, 1.4, 1.4], "900 K": [1.6, 1.6, 1.6, 1.6]}, "seebeck_mass_in_electron_masses": {"300 K": [7.6, 7.6, 7.5, 6.8], "600 K": [5.7, 5.7, 5.7, 5.3], "900 K": [4.7, 4.7, 4.6, 4.4]}, "highest_power_factor_over_relaxation_time_1e10_W_per_m_K2_s": {"300 K": 56, "600 K": 89, "900 K": 99}, "doping_at_that_power_factor_per_cm3": {"300 K": 9e+20, "600 K": 1e+21, "900 K": 1e+21}, "seebeck_coefficient_at_that_power_factor_microvolt_per_K": {"300 K": 172, "600 K": 212, "900 K": 237}, "gap_of_these_bands_eV": 6.81}, "structure": {"cell": {"a": 8.463}, "sites": [["Cd", "4a", 0, 0, 0], ["Zr", "4b", 0.5, 0.5, 0.5], ["F", "24e", 0.2621, 0, 0]], "relaxed_in": "r²SCAN", "starting_structure": "a calculated one from the Open Quantum Materials Database"}, "ground_state": {"method": "r²SCAN", "program": "dft", "energy_above_hull_meV_per_atom": 37, "magnetic_order": "none"}, "notes_on_the_results": {"notes": ["The bands have a gap of 6.81 eV, against a gap of 6.84 eV without spin–orbit coupling.", "Within 0.3 eV of their top, the valence bands have maxima at L (4 valleys) and at L (4 valleys, 0.04 eV lower). Valleys with a barrier of under 15 meV between them count as one.", "The highest power factor is sought among the dopings of 10¹⁷ to 10²¹ per cm³ that give the coefficient the carriers' own sign, and leave the Fermi level within 0.5 eV of the gap. At 600 and 900 K it is still rising at one of those limits."]}, "run_times": {"this_property": ["r²SCAN+SOC single point with band energies, 2 runs (8 atoms, 4×4×4 k-mesh): 14 s (bands at 20 k-points) and 14 s (bands at 16 k-points) on 4 vCPUs (Intel Xeon).", "r²SCAN+SOC single point with band energies (8 atoms, 4×4×4 k-mesh, bands at 98 k-points): 13 s on 16 vCPUs (Intel Xeon).", "BoltzTraP2, band interpolation and Boltzmann transport (8 atoms, 15 bands, 94 irreducible k-points): 10 s on 4 vCPUs (AMD EPYC).", "BoltzTraP2, band interpolation and search for valleys (8 atoms, 15 bands, 94 irreducible k-points): 2 s on 4 vCPUs (AMD EPYC).", "Together these used 6.1 vCPU-minutes."]}}